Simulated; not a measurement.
{"formula": "Sr2CuO2(CO3)", "space_group": "I-42m", "property": "magnetic ground state among collinear orders", "method": {"name": "r²SCAN+U (U = 3 eV on Cu)", "program": "dft", "known_error": "It can choose the wrong order, or give one to a crystal that really has none, and on three antiferromagnets of divalent Cu in our tests, r²SCAN with a U made the strongest coupling 1.3 to 1.9 times the measured one. Its competing phases and elements may have used any of our builds. Put on one zero, their energies agreed within 0.13 meV per atom in nine of ten, but about one magnetic run in fifty ended in another state."}, "notes": ["The moments are spins alone, and a site's is that within a sphere whose radius is about 0.4 of its atom's shortest bond.", "A label such as Cu1 counts that element's sites, in the structure's order.", "In our tests on ten oxides and oxychlorides of divalent Cu, the gap in r²SCAN with a U missed measured ones by 0.4 eV on average, and was from 1.0 too narrow to 0.4 too wide."], "caution": "Some of these results are doubtful; see the notes after them.", "values": {"magnetic_order": "ferrimagnetic", "kind_of_order_is_decided_in_this_method": true, "net_moment_μB_per_formula_unit": 0.0, "site_moments_μB": {"Cu1": 0.59, "Cu2": -0.56}, "list_of_orders": [{"order": "the ground state's order (spins opposed in all of the Cu1–Cu2 pairs at 3.90 Å, none of the Cu1–Cu1 pairs at 5.51 Å and all of the Cu1–Cu2 pairs at 7.57 Å)", "energy_meV_per_magnetic_atom": -175}, {"order": "spins opposed in all of the Cu1–Cu2 pairs at 3.90 Å, none of the Cu1–Cu1 pairs at 5.51 Å and none of the Cu1–Cu2 pairs at 7.57 Å", "energy_meV_per_magnetic_atom": -175}, {"order": "spins opposed in half of the Cu1–Cu2 pairs at 3.90 Å, half of the Cu1–Cu1 pairs at 5.51 Å and half of the Cu1–Cu2 pairs at 7.57 Å", "energy_meV_per_magnetic_atom": -103}, {"order": "parallel spins (0.4 μB on Cu)", "energy_meV_per_magnetic_atom": 0}]}, "structure": {"cell": {"a": 5.513, "c": 15.133}, "sites": [["Sr", "8h", 0, 0.5, 0.1125], ["Cu", "2a", 0, 0, 0], ["Cu", "2b", 0, 0, 0.5], ["C", "4e", 0, 0, 0.2461], ["O", "4e", 0, 0, 0.161], ["O", "8i", 0.1435, 0.1435, 0.288], ["O", "8i", 0.2478, 0.2478, 0.504]], "relaxed_in": "r²SCAN+U (U = 3 eV on Cu)", "starting_structure": "a calculated one from the Alexandria database"}, "ground_state": {"method": "r²SCAN+U", "program": "dft", "energy_above_hull_meV_per_atom": 28}, "notes_on_the_results": {"notes": ["By their coarse meshes of k-points, the list's energies can be several meV off.", "Another structure of this formula, one from the Materials Project in space group I-4, lies 9 meV per atom below the crystal.", "Its opposed Cu moments are equal, as in an antiferromagnet, and it counts as ferrimagnetic only because no symmetry relates their sites. Spins are opposed in all of the Cu1–Cu2 pairs at 3.90 Å and in none of the Cu1–Cu1 pairs at 5.51 Å. The pairs that O bridges at over 140° are Cu–O–Cu at 3.90 Å (176°), all opposed.", "This is the lowest state found from ten collinear starts. The list's distances and energies, per Cu, are from rougher runs with fewer k-points, on the structure relaxed from parallel spins. With the full k-points, and relaxed only where that promised a gain, this state lies 174 meV per Cu below parallel spins. Relaxing this order promised next to no gain, so its structure is the one to which the parallel start relaxed. The list leaves out further states, from −84 up. In the list, the state at 0 is a metal.", "The electrons with a U may settle in several states, and this is the lowest that a search found in this cell."]}}